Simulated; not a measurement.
{"formula": "Sc6Fe2Bi", "space_group": "Immm", "property": "magnetocrystalline anisotropy and orbital moments", "method": {"name": "r²SCAN with spin–orbit coupling, in the projected form, by second variation, summed by tetrahedra", "program": "dft", "known_error": "On 20 ferromagnetic metals in our tests, given their measured structures and orders, it had the measured easy direction for 16 and the anisotropy constant within a factor of two for 10, but another order can reverse its sign. r²SCAN has no unique form for spins that can tilt. On 60 random magnets with small cells, in the DFT code but with smearing, older PAW data and coarser k-meshes, the spin–orbit part in its multicollinear form, which we trust less, differed from the projected form's by a median of 21%, and had the other sign for 6. In the projected form, second variation came within 10% of self-consistent runs for 56 of the 58 of those that had both."}, "notes": ["With so heavy an element, second variation can be a third off a self-consistent result.", "The anisotropy is for 0 K, and includes the dipolar energy. We haven't tested the orbital moments against measurements.", "An element's sites are numbered as they come in the structure.", "The remaining notes are on the crystal's structure and ground state.", "r²SCAN puts the magnetic metals Cr, Fe and Co too low in energy beside many of their compounds, so one that has been made can seem unstable, most of all where that element is among its competing phases.", "r²SCAN can give a metal moments that are too large, or that the real one lacks, and can choose the wrong order."], "caution": "Some of these results are doubtful; see the notes after them.", "structure": {"cell": {"a": 8.98, "b": 9.089, "c": 9.448}, "sites": [["Sc", "8l", 0, 0.2008, 0.1876], ["Sc", "8m", 0.2768, 0, 0.2377], ["Sc", "8n", 0.3126, 0.2837, 0], ["Fe", "4e", 0.1211, 0, 0], ["Fe", "4i", 0, 0, 0.3864], ["Bi", "2b", 0, 0.5, 0.5], ["Bi", "2d", 0.5, 0, 0.5]], "relaxed_in": "r²SCAN", "starting_structure": "a calculated one from the Alexandria database"}, "values": {"anisotropy_constant_MJ_per_m3": 0.025, "anisotropy_energy_meV_per_magnetic_atom": 0.015, "easy_axis": "a", "hard_axis": "b", "direction_is_clear_of_the_k_point_error": false, "spin_magnetisation_T": 0.08, "orbital_moments_μB": {"spins along a": {"Sc1": -0.004, "Sc3": -0.002, "Fe1": 0.045, "Fe2": 0.048, "Bi2": 0.002}, "spins along c": {"Sc1": 0.0, "Sc3": -0.006, "Fe1": 0.046, "Fe2": 0.038, "Bi2": 0.004}}}, "ground_state": {"method": "r²SCAN", "program": "dft", "energy_above_hull_meV_per_atom": 73, "magnetic_order": "ferromagnetic", "kind_of_order_is_decided_in_this_method": false}, "notes_on_the_results": {"notes": ["Spin–orbit coupling is added to the collinear state by second variation. In r²SCAN the spin moments within atomic spheres are Sc1 −0.26, Sc2 −0.23, Sc3 −0.24, Fe1 2.05, Fe2 1.98 μB.", "The easiest direction comes out as a. Spins along c cost 0.0153 meV per magnetic atom more, and along b, the hardest, 0.0909. The barrier between the first two is K = 0.0255 MJ/m³, to within about 0.0163 from the k-points and how they are summed. K is too near its error, so which direction is easier isn't settled.", "In meV per magnetic atom, the energy along c less that along a is made of +0.0282 from spin–orbit coupling in second variation with smearing, −0.0116 from removing the smearing and −0.0014 from the dipolar fields between the atoms (without a sample's shape). Half the change in each element's spin–orbit energy is Sc −0.0086, Fe +0.0174, Bi +0.0195. That splits what two elements cause together equally between them, and would add up to the first part if second order were exact.", "Orbital moments are means over a site's atoms, projected on orthogonalised (Löwdin) atomic orbitals, in second variation, and positive where parallel to the atom's spin.", "The anisotropy field 2|K|/M would be 0.80 T and the hardness 2.24, but no field, magnetic hardness or energy product is given as a value, since K's sign isn't settled.", "The dipolar part is summed over the spin density of the run without spin–orbit coupling. It leaves out each atom's field on itself, taking an atom to be all the points that lie nearest to it. With touching spheres as the atoms, it would be +0.0006 meV per magnetic atom, in place of −0.0014.", "In its projected form, r²SCAN sees the spin density only along the direction that is being tested, so a tilt of the spins away from that direction has no exchange field.", "The finest k-mesh has 864 points. The directions' energies are summed on it by tetrahedra, which have no smearing but converge more slowly with the k-mesh. The density, the spin and orbital moments and the elements' shares have a Gaussian smearing of 0.1 eV. The PAW data and the cutoff, of 561 eV, are the defaults of the DFT code.", "The remaining notes are on the crystal's structure and ground state.", "The magnetic order is undecided, since the lowest states are too close to rank with confidence."]}, "run_times": {"this_property": ["r²SCAN single point (18 atoms, 108 k-points, spin-polarised): 73 s on 8 vCPUs (Intel Xeon).", "NumPy and SciPy, dipolar sum over the spin density: 15 s on 8 vCPUs (Intel Xeon).", "r²SCAN single point with force-theorem magnetic anisotropy, continued from the converged state (18 atoms, 108 k-points, 864-point k-mesh for the non-self-consistent bands, spin-polarised): 9.5 min on 8 vCPUs (Intel Xeon).", "Together these used 88 vCPU-minutes."]}}